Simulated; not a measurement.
{"formula": "Na2PdS2", "space_group": "Cmc2_1", "property": "second-order optical susceptibility", "method": {"name": "r²SCAN perturbation theory to third order, for the electrons at low frequency with the ions held", "program": "The DFT code, with our own scripts for the figures over directions", "known_error": "In our tests on CdTe, ZnGeP₂, GaAs and ZnO, whose gaps in r²SCAN are under 1.5 eV, the largest entries were 1.2, 1.2, 1.35 and 3.2 times those measured with infrared light (ZnO's by Zu et al., arXiv:2304.14532), and a smaller entry was far rougher."}, "notes": ["The response has local fields but no excitons, and keeps r²SCAN's own gap, which is about 1.3 eV on its k-mesh, though a mesh can miss the band edges.", "d is half of χ⁽²⁾, in Voigt's notation with x, y and z along a, b and c. Symmetry, and Kleinman's at low frequency, gives the entries that aren't listed, and all change sign in the inverted crystal.", "A powder's d is Kurtz and Perry's root mean square over orientations, which ignores phase matching. The largest d is a size, without its sign.", "Miller's ratio is the powder's d over the cube of the mean linear susceptibility.", "The remaining notes are on the crystal's structure and ground state.", "The gap in r²SCAN is typically 20 to 30% too narrow, by our tests."], "structure": {"cell": {"a": 3.552, "b": 10.323, "c": 10.87}, "sites": [["Na", "4a", 0, 0.068, 0], ["Na", "4a", 0, 0.3268, 0.2103], ["Pd", "4a", 0, 0.366, 0.8742], ["S", "4a", 0, 0.046, 0.2574], ["S", "4a", 0, 0.2202, 0.4932]], "relaxed_in": "r²SCAN", "starting_structure": "a calculated one from the Materials Project"}, "values": {"powder_d_pm_per_V": 20.6, "largest_d_with_pump_and_harmonic_polarised_alike_pm_per_V": 36.9, "light_polarised_for_that_d": "at θ = 53° from z and φ = 0° from x", "d_pm_per_V": {"d31": 30.9, "d33": 6.01, "d32": -1.5}, "refractive_indices_for_light_polarised": {"along a": 2.98, "along b": 2.07, "along c": 2.251}, "miller_ratio_pm_per_V": 0.157}, "ground_state": {"method": "r²SCAN", "program": "dft", "energy_above_hull_meV_per_atom": 0, "magnetic_order": "none"}, "notes_on_the_results": {"notes": ["The remaining notes are on the crystal's structure and ground state.", "An estimate puts this formula's other structure higher. It rests on a stored DFT result in the DFT code's r²SCAN+rVV10, shifted by a fit to the scale of the DFT code's r²SCAN. Only the shift depends on a structure that a learned potential relaxed."]}, "run_times": {"this_property": ["r²SCAN DFPT Raman tensors and χ⁽²⁾ with their ground state (10 atoms, 147 k-points, 484-point k-mesh for the density and further k-points of its own for the field's response): 8.7 min on 16 vCPUs (Intel Xeon)."]}}